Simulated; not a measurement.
{"formula": "La2OSeF2", "space_group": "R-3m", "property": "Seebeck coefficient against doping and temperature", "of": {"carriers": "holes"}, "method": {"name": "Boltzmann equation at a constant relaxation time, on HSE06's bands with spin–orbit coupling, as our own script fitted them to its levels and r²SCAN's", "program": "The DFT code and BoltzTraP2 26.3.1", "known_error": "In our only tests with gaps over 1 eV in r²SCAN, on three oxides and TiCoSb, whose gaps reach 2.2 eV, it fell short of all 14 measured coefficients, typically by a third. Our checks add no k-points between the lines that a note describes, so a value can occasionally be off by several times what they show, above all where many bands cross near an edge, as in a supercell."}, "notes": ["Each mass is that of one parabolic band with as many holes and the same conductivity or Seebeck coefficient.", "While one sign of carrier conducts, the coefficient depends on how the relaxation time changes with energy, and not on its length. The second set of values has scattering in proportion to the density of states, which in doped crystals missed measurements by more, nearly always falling short, and sometimes had the wrong sign.", "Doping only moves the Fermi level in the static crystal's bands, which is crude at 10²¹ per cm³. Phonon drag and polarons are left out, and whether the crystal can be so doped or so heated isn't calculated.", "The remaining notes are on the crystal's structure and ground state.", "The gap in r²SCAN is typically 20 to 30% too narrow, by our tests."], "caution": "Some of these results are doubtful; see the notes after them.", "structure": {"cell": {"a": 4.154, "c": 44.643}, "sites": [["La", "6c", 0, 0, 0.1332], ["La", "6c", 0, 0, 0.2934], ["O", "6c", 0, 0, 0.1862], ["Se", "6c", 0, 0, 0.4207], ["F", "6c", 0, 0, 0.0358], ["F", "6c", 0, 0, 0.348]], "relaxed_in": "r²SCAN", "starting_structure": "a calculated one from the Open Quantum Materials Database"}, "values": {"net_doping_per_cm3": [1e+18, 1e+19, 1e+20, 1e+21], "seebeck_coefficient_microvolt_per_K": {"300 K": [523, 326, 144, 39], "600 K": [613, 415, 224, 85], "900 K": [673, 475, 282, 124]}, "seebeck_coefficient_with_scattering_by_density_of_states_microvolt_per_K": {"300 K": [487, 289, 98, 4], "600 K": [560, 362, 170, 30], "900 K": [610, 412, 218, 60]}, "seebeck_coefficient_by_axis_microvolt_per_K": {"a": {"300 K": [523, 326, 144, 39], "600 K": [613, 415, 224, 85], "900 K": [673, 476, 282, 124]}, "c": {"300 K": [null, null, null, null], "600 K": [null, null, null, null], "900 K": [null, null, null, null]}}, "conductivity_over_relaxation_time_1e18_per_ohm_m_s": {"300 K": [0.025, 0.25, 2.4, 16], "600 K": [0.022, 0.22, 2.1, 16], "900 K": [0.019, 0.19, 1.8, 15]}, "conductivity_over_relaxation_time_by_axis_1e18_per_ohm_m_s": {"a": {"300 K": [0.038, 0.38, 3.5, 24], "600 K": [0.032, 0.32, 3.1, 23], "900 K": [0.028, 0.28, 2.7, 22]}, "c": {"300 K": [null, null, null, null], "600 K": [null, null, null, null], "900 K": [null, null, null, null]}}, "fermi_level_below_the_valence_band_top_eV": {"300 K": [-0.1, -0.04, 0.04, 0.23], "600 K": [-0.25, -0.13, 0.0, 0.22], "900 K": [-0.43, -0.25, -0.06, 0.19]}, "conductivity_mass_in_electron_masses": {"300 K": [1.1, 1.1, 1.2, 1.8], "600 K": [1.3, 1.3, 1.4, 1.8], "900 K": [1.5, 1.5, 1.5, 1.9]}, "seebeck_mass_in_electron_masses": {"300 K": [1.3, 1.2, 1.2, 1.3], "600 K": [1.3, 1.3, 1.3, 1.5], "900 K": [1.3, 1.3, 1.4, 1.6]}, "highest_power_factor_over_relaxation_time_1e10_W_per_m_K2_s": {"300 K": 4.9, "600 K": 12, "900 K": 23}, "doping_at_that_power_factor_per_cm3": {"300 K": 1e+20, "600 K": 3e+20, "900 K": 1e+21}, "seebeck_coefficient_at_that_power_factor_microvolt_per_K": {"300 K": 137, "600 K": 151, "900 K": 124}, "gap_of_these_bands_eV": 3.62}, "ground_state": {"method": "r²SCAN", "program": "dft", "energy_above_hull_meV_per_atom": 16, "magnetic_order": "none"}, "notes_on_the_results": {"notes": ["The bands are r²SCAN's, corrected by a fit to HSE06's own levels at 36 k-points. Near the edges the fit misses a point that is left out of it by about 5 meV, on average.", "The bands have a gap of 3.62 eV, against a gap of 2.95 eV in r²SCAN with spin–orbit coupling. HSE06 places f bands only roughly, so these results would be unreliable if the narrow f bands of La lay near a band edge, which this calculation doesn't tell.", "The sums count the calculated bands' states within 1.2 eV of the band edges, with BoltzTraP2's limit on the Fermi function's argument (fd._FD_XMAX) set to 60. For the second set, our script finds the mean squared velocity at each energy in bins of 0.005 meV, on up to eight randomly shifted k-meshes.", "BoltzTraP2 interpolated the bands from 629 k-points that symmetry leaves distinct, and misses further points near the edges by about 1 meV. The crystal's lattice planes lie up to 14.9 Å apart, so each k-point near a band edge was put on a line of 16 across the zone, at right angles to those planes. As a check, the sums were repeated with lines of half as many, and with a Fourier series that is smoother from one line to the next, each time with other random shifts. That changes the given tables of Seebeck coefficients and conductivities by 1% or less, with a coefficient's size taken as at least 86 μV/K and at most 500. The values along an axis are null wherever it conducts under 2% as well as the best, since the fit's errors of a few meV can exceed the bands' own dispersion along it.", "The values without an axis are for grains of all orientations side by side. It can conduct under 5% as well along c as it does at best, so the coefficient there is of little use.", "The highest power factor is sought among the dopings of 10¹⁷ to 10²¹ per cm³ that give the coefficient the carriers' own sign, and leave the Fermi level within 0.5 eV of the gap. At 900 K it is still rising at one of those limits.", "The remaining notes are on the crystal's structure and ground state.", "The crystal lies 16 meV per atom above another structure of this formula, one from OQMD in space group P6_3/m."]}, "run_times": {"this_property": ["r²SCAN+SOC single point with band energies, 3 runs (12 atoms, 49 k-points): from 8 s (bands at 10 k-points) to 25 s (bands at 74 k-points) on 16 vCPUs (AMD EPYC), summing to 44 s.", "r²SCAN+SOC single point with band energies (12 atoms, 49 k-points, bands at 4 k-points): 17 s on 4 vCPUs (AMD EPYC).", "Gaussian-process model of a hybrid's correction to the bands, 3 runs: 1 to 2 s each on 4 vCPUs (Intel Xeon), summing to 4 s.", "HSE06+SOC single point with band energies, 2 runs (12 atoms, 16 k-points, light settings): 2.6 min (bands at 14 k-points) and 2.8 min (bands at 18 k-points) on 16 vCPUs (AMD EPYC).", "r²SCAN+SOC single point with band energies, 5 runs (12 atoms, 49 k-points): from 25 s (bands at 113 k-points) to 33 s (bands at 114 k-points) on 16 vCPUs (Intel Xeon), summing to 2.5 min.", "BoltzTraP2, band interpolation and Boltzmann transport, 3 runs (12 atoms, 7 bands): from 14 s (321 irreducible k-points) to 33 s (629 irreducible k-points) on 4 vCPUs (AMD EPYC), summing to 74 s.", "Together these used 2.4 vCPU-hours."]}}